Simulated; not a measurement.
{"formula": "Li2YPO", "space_group": "P4/mmm", "property": "spin–orbit splittings at the band edges", "method": {"name": "r²SCAN with spin–orbit coupling", "program": "dft", "known_error": "In our tests on 11 semiconductors with no atom heavier than tellurium, r²SCAN's split-off energies were typically 5% under the measured ones (in Carrier and Wei, arXiv:cond-mat/0403409), while its gaps are usually too narrow, and its spin splittings have had only one test against measurement (Sakano et al., arXiv:1205.3005)."}, "notes": ["The bands, and so the gap, were made self-consistent with spin–orbit coupling, with no atom moved.", "The crystal has an inversion, which with time reversal keeps every level twofold, so no band's spins are split."], "caution": "The crystal's structure or ground state is in some doubt; see the notes after the results.", "structure": {"cell": {"a": 4.001, "c": 4.57}, "sites": [["Li", "2e", 0, 0.5, 0.5], ["Y", "1a", 0, 0, 0], ["P", "1c", 0.5, 0.5, 0], ["O", "1b", 0, 0, 0.5]], "relaxed_in": "r²SCAN", "starting_structure": "a calculated one from the Alexandria database"}, "values": {"r²SCAN_gap_without_the_coupling_eV": 0.29, "r²SCAN_gap_with_the_coupling_eV": 0.25, "valence_top_at": "Γ", "conduction_bottom_at": "Z", "valence_spin_splitting_meV": 0, "valence_spin_splitting_coefficient_α_eV_Å": 0, "conduction_spin_splitting_meV": 0, "conduction_spin_splitting_coefficient_α_eV_Å": 0}, "ground_state": {"method": "r²SCAN", "program": "dft", "energy_above_hull_meV_per_atom": 30, "magnetic_order": "none"}, "notes_on_the_results": {"notes": ["Without the coupling, neither edge is a threefold level that lies clear of the other bands, so no split-off energy is given.", "The remaining notes are on the crystal's structure and ground state.", "In r²SCAN, a gap as narrow as this crystal's is often half the real one, or less."]}, "run_times": {"this_property": ["r²SCAN+SOC single point with band energies (5 atoms, 192 k-points, with a search for the band edges over many further k-points): 4 s on 16 vCPUs (Intel Xeon)."]}}